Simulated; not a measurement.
{"formula": "BiSn3Se6", "space_group": "P2_1/m", "property": "Bader charges", "method": {"name": "r²SCAN+rVV10, with Bader's analysis of the density", "program": "our DFT code", "known_error": "In our tests on over 100 crystals, our DFT code's and VASP's mean charges of an element differed by 0.01 e in the median, and by about 0.3 e at most, in perchlorates, where our DFT code's match a calculation with all the electrons."}, "notes": ["Sites are numbered by element in the order of the structure's list, and are given only where an element's atoms differ by 0.05 e or more.", "A Bader charge is not an oxidation state: in a salt it's usually smaller, and in an alloy it also counts how the atoms share the space.", "Our own script averages the atoms' charges, and gives any maximum of the density on a bond between two like atoms of a non-metal or metalloid to those atoms.", "Electrons between the atoms, as in an electride, count as an atom's unless the density has a maximum there.", "The values leave out spin–orbit coupling."], "structure": {"cell": {"a": 10.384, "b": 3.969, "c": 13.64, "beta": 100.86}, "sites": [["Bi", "2e", 0.1706, 0.25, 0.4569], ["Sn", "2e", 0.3543, 0.25, 0.9277], ["Sn", "2e", 0.5832, 0.25, 0.6834], ["Sn", "2e", 0.9368, 0.25, 0.2083], ["Se", "2e", 0.0423, 0.25, 0.6337], ["Se", "2e", 0.0961, 0.25, 0.9338], ["Se", "2e", 0.2319, 0.25, 0.2569], ["Se", "2e", 0.6145, 0.25, 0.9292], ["Se", "2e", 0.6379, 0.25, 0.4868], ["Se", "2e", 0.6747, 0.25, 0.2128]], "relaxed_in": "r²SCAN+rVV10", "starting_structure": "a calculated one from the Alexandria database"}, "values": {"mean_charges_e": {"Bi": 1.12, "Sn": 1.12, "Se": -0.75}, "charges_of_unlike_sites_e": {"Sn1": 1.32, "Sn2": 0.92, "Sn3": 1.11, "Se1": -0.82, "Se2": -0.66, "Se3": -0.77, "Se4": -0.73, "Se5": -0.76, "Se6": -0.74}, "mean_basin_volumes_Å3": {"Bi": 23.6, "Sn": 21.1, "Se": 31.5}}, "ground_state": {"method": "r²SCAN+rVV10", "program": "our DFT code", "energy_above_hull_meV_per_atom": 42, "magnetic_order": "none"}, "run_times": {"this_property": ["Our DFT code, r²SCAN+rVV10 single point with Bader charges (20 atoms, 160 k-points): 39 s on 16 vCPUs (AMD EPYC)."]}}